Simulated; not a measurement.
{"formula": "Sb2Te3", "space_group": "R-3m", "property": "a dopant's or impurity's charge states, levels and formation energy", "of": {"defect": "Ru on Sb's site"}, "series": ["Guests on Sb's site in Sb2Te3 (R-3m)", "Ru on Sb's site in different crystals"], "results": {"r²SCAN+rVV10": {"method": {"name": "r²SCAN+rVV10 supercell at one k-point, searched from several starting structures in PBEsol, corrected for its size, and set against HSE06's band edges, with the energies of the states that are stable or nearly so from a larger supercell of 95 atoms at four k-points", "program": "VASP 6.6.1 for the supercells and the alignment of the band edges, and our DFT code for the host's permittivities, gap in HSE06 and competing phases, with our own scripts for the search, the relaxations and the size correction", "known_error": "As it's run here, against 33 measured levels of 4d and 5d metals on a site (21 in Si or Ge), this method was 0.18 eV off on average, or 14% of the gap (35% at worst), and mostly too high, where guessing mid-gap is 26% off. Any that it didn't find in the gap (5) count as at its edge. That passed our mark. For impurities of all sorts it missed our pass mark in Ge, since it lacked over a fifth of the levels and it often mistook the change from one guest to another: 29 levels were 24% of the gap off on average, and mostly too high. The tests of the method as it's run here weren't blind: the calculation, and our rules for which values count, were refined after results on those cases had been seen, though nothing was fitted to them. Formation energies were checked only for 8 interstitial 3d metals in Si, and were 0.43 eV (16%) from measured ones on average, and mostly too low.", "formation_energies": "They are VASP's, all raised by 0.01 eV, which is our DFT code's difference from it on single points at a charge of −1, each with its own elements. That is because VASP's PAW files here are lighter."}, "values": {"host_band_gap_in_HSE06_eV": 0.43, "stable_charges": [0, -1], "transition_levels": [{"charges": "0/-1", "rests_on": "a hydrogen-like model with r²SCAN's band mass", "above_valence_band_eV": 0.0, "below_conduction_band_eV": 0.43, "kind": "shallow acceptor"}], "formation_energy_with_fermi_level_at_valence_band_top_eV": {"0": 1.41, "-1": 1.41}, "formation_energy_with_fermi_level_in_mid_gap_eV": 1.19, "growth_for_these_energies": {"favours_the_defect": "most", "chemical_potentials_from_elements_at_0_K_eV": {"Ru": -0.92, "Sb": -0.09}, "in_equilibrium_with": ["solid RuSbTe from our own calculations", "solid RuTe₂ from the Materials Project"]}}, "bader_charges": {"method": "Bader's partition of r²SCAN+rVV10's density in our DFT code, on VASP's structures and spins, in units of e. They are usually much smaller than formal charges.", "by_the_cell's_charge": {"−1": {"guest": 0.06, "atom_that_it_replaces": 0.59, "nearest_neighbours": [{"element": "Te", "count": 6, "mean_charge": -0.35, "in_the_perfect_crystal": -0.42}]}}}, "second_code": {"method": "Our DFT code repeated the stable states in r²SCAN+rVV10 as single points on VASP's structures and spins, with its own PAW files and its own energies of the elements. It then searched each for a lower electronic state, with the spin free and the atoms held. The structures, the band edges, any change in a larger supercell and any hydrogen-like estimate are taken from the first calculation, so those aren't checked.", "formation_energy_from_the_elements_in_mid_gap": {"VASP_eV": 0.35, "dft_eV": 0.36, "difference_as_percent": 2.8}, "search_by_charge": {"−1": "It found no state more than 0.05 eV lower."}}}, "HSE06": {"method": {"name": "HSE06 supercell at one k-point, with the atoms relaxed from where r²SCAN+rVV10 left them after a search in PBEsol, and corrected for its size, with r²SCAN+rVV10's changes of energy in a larger supercell of 95 atoms at four k-points", "program": "Our DFT code, after the semilocal runs in VASP 6.6.1, with our own scripts for the search, the relaxations and the size correction", "known_error": "As it's run here, against 33 measured levels of 4d and 5d metals on a site (21 in Si or Ge), this method was 0.12 eV off on average, or 10% of the gap (32% at worst), and mostly too high, where guessing mid-gap is 26% off. Any that it didn't find in the gap (6) count as at its edge. That passed our mark. For impurities of all sorts it missed our pass mark in Ge, since it lacked over a fifth of the levels and it often mistook the change from one guest to another: 30 levels were 24% of the gap off on average, and mostly too high. The tests of the method as it's run here weren't blind: the calculation, and our rules for which values count, were refined after results on those cases had been seen, though nothing was fitted to them."}, "values": {"host_band_gap_eV": 0.47, "stable_charges": [0, -1], "transition_levels": [{"charges": "0/-1", "rests_on": "a hydrogen-like model with r²SCAN's band mass", "above_valence_band_eV": 0.0, "below_conduction_band_eV": 0.47, "kind": "shallow acceptor"}]}}, "DD-RSH-CAM": {"method": {"name": "DD-RSH-CAM supercell at one k-point, with the atoms relaxed from where r²SCAN+rVV10 left them after a search in PBEsol, and corrected for its size, with r²SCAN+rVV10's changes of energy in a larger supercell of 95 atoms at four k-points", "program": "Our DFT code, after the semilocal runs in VASP 6.6.1, with our own scripts for the search, the relaxations and the size correction", "known_error": "As it's run here, against 31 measured levels of 4d and 5d metals on a site (21 in Si or Ge), this method was 0.17 eV off on average, or 13% of the gap (32% at worst), and mostly too high, where guessing mid-gap is 25% off. Any that it didn't find in the gap (6) count as at its edge. That passed our mark. It gave no value for 2 more. For impurities of all sorts it missed our pass mark in Ge, since it lacked over a fifth of the levels and it often mistook the change from one guest to another: 30 levels were 23% of the gap off on average, and mostly too high. The tests of the method as it's run here weren't blind: the calculation, and our rules for which values count, were refined after results on those cases had been seen, though nothing was fitted to them."}, "values": {"host_band_gap_eV": 0.28, "stable_charges": [0, -1], "transition_levels": [{"charges": "0/-1", "rests_on": "a hydrogen-like model with r²SCAN's band mass", "above_valence_band_eV": 0.0, "below_conduction_band_eV": 0.28, "kind": "shallow acceptor"}]}}}, "agreement": "The functionals r²SCAN+rVV10, HSE06 and DD-RSH-CAM agree that this defect can turn negative (an acceptor level), and that it is stable at a charge of 0 and −1. A level counts here however deep it is, and needn't dope the crystal. The one level that can be compared is (0/−1): r²SCAN+rVV10, HSE06 and DD-RSH-CAM make it shallow by the same hydrogen-like model, and differ by under 1% of the gap. These results aren't independent: the hybrids start from r²SCAN+rVV10's structures and spins, or from each other's, and try no other charge, and r²SCAN+rVV10 takes HSE06's band edges.", "formation_energy_from_the_elements_in_mid_gap": {"about": "The guest comes from its element at 0 K, and any atom that it replaces returns to its own, so no compound limits their chemical potentials. The Fermi level is in the middle of HSE06's gap, and each method has its own lowest charge there. The elements have r²SCAN's structures and magnetic orders in each method, but for weak moments and moves worth under 0.05 eV, and any change that r²SCAN found in a larger supercell is added in each. Unless it's noted otherwise, the r²SCAN and rev-vdW-DF2 values are VASP's, shifted by our DFT code's difference from it on single points in r²SCAN. The HSE06 value comes from the same code and supercells as its levels, with no dispersion forces. The rev-vdW-DF2 value comes from single points in VASP on r²SCAN's structures and spins, at each charge within 0.5 eV of the lowest in r²SCAN. HSE06's and rev-vdW-DF2's formation energies haven't been checked against measurements. HSE06's value rests on elemental Ru, and a hybrid is poorly suited to a metal with partly filled d bands.", "r²SCAN+rVV10": {"program": "VASP, shifted towards our DFT code", "charge": -1, "energy_eV": 0.36}, "HSE06": {"program": "our DFT code", "charge": -1, "energy_eV": -0.25, "by_charge_with_fermi_level_at_valence_band_top_eV": {"−1": -0.02}}, "rev-vdW-DF2": {"program": "VASP, shifted towards our DFT code", "charge": -1, "energy_eV": 0.57}, "agreement": {"on_the_sign": "they disagree", "spread_eV": 0.82, "spread_as_percent_of_the_mean_size": 208}}, "explaining_quantities": {"about": "These are for the first supercell, and the charges that came out stable, except those whose energy is only an estimate. Each functional relaxes from the last one's structure, and stops once it's predicted to gain under 8 meV more (16 in r²SCAN, after its first step), so distances may be a few hundredths of an Å off its own minimum, or still the last one's. One k-point can split bonds that should be equal, by as much as 6% for a soft centre in a narrow gap, and so a splitting of that size doesn't show a real distortion. A guest's move off its site may be false too. Orbitals are Kohn–Sham ones at the supercell's one k-point, which misses the band edges, and count from that functional's own valence-band top with no correction for the cell's charge, so they aren't transition levels. The nearest atoms needn't all be bonded.", "host_band_edges_on_r²SCAN+rVV10's_structure_with_the_mean_potentials_aligned": {"r²SCAN+rVV10": {"valence_band_top_eV": 0.0, "conduction_band_bottom_eV": 0.26}, "HSE06": {"valence_band_top_eV": -0.16, "conduction_band_bottom_eV": 0.27}}, "host_static_permittivity_in_r²SCAN_principal_values": [32.1, 232.4, 232.4], "r²SCAN+rVV10": {"moments_and_shares": "within VASP's atomic spheres", "nearest_atoms_of_the_replaced_atom_Å": {"Te": [2.98, 3.01, 3.02, 3.16, 3.17, 3.17]}, "by_charge": {"-1": {"nearest_atoms_Å": {"Te": [2.69, 2.7, 2.71, 2.74, 2.76, 2.76]}, "guest_off_its_site_Å": 0.27, "largest_move_of_a_host_atom_Å": 0.5, "the_cell's_moment_μB": 0, "highest_filled_orbital": {"eV": -0.12, "percent_on_the_guest": 28}, "lowest_empty_orbital": {"eV": 0.43, "percent_on_the_guest": 5}}}}, "HSE06": {"moments_and_shares": "Hirshfeld's and Voronoi's, in our DFT code", "nearest_atoms_of_the_replaced_atom_Å": {"Te": [2.97, 3.0, 3.0, 3.15, 3.16, 3.16]}, "by_charge": {"-1": {"nearest_atoms_Å": {"Te": [2.67, 2.68, 2.69, 2.71, 2.73, 2.73]}, "guest_off_its_site_Å": 0.3, "largest_move_of_a_host_atom_Å": 0.52, "the_cell's_moment_μB": 0, "highest_filled_orbital": {"eV": -0.16, "percent_on_the_guest": 10}, "lowest_empty_orbital": {"eV": 0.68, "percent_on_the_guest": 2}}}}, "DD-RSH-CAM": {"moments_and_shares": "Hirshfeld's and Voronoi's, in our DFT code", "nearest_atoms_of_the_replaced_atom_Å": {"Te": [2.97, 3.0, 3.01, 3.16, 3.17, 3.17]}, "by_charge": {"-1": {"nearest_atoms_Å": {"Te": [2.67, 2.69, 2.69, 2.72, 2.74, 2.74]}, "guest_off_its_site_Å": 0.31, "largest_move_of_a_host_atom_Å": 0.53, "the_cell's_moment_μB": 0, "highest_filled_orbital": {"eV": -0.21, "percent_on_the_guest": 8}, "lowest_empty_orbital": {"eV": 0.5, "percent_on_the_guest": 2}}}}}, "structure": {"host": {"relaxed_in": "r²SCAN+rVV10", "relaxed_by": "our DFT code", "cell": {"a": 4.286, "c": 30.922}, "sites": [["Sb", "6c", 0, 0, 0.3973], ["Te", "3a", 0, 0, 0], ["Te", "6c", 0, 0, 0.2145]], "starting_structure": "a measured one from the Crystallography Open Database"}, "defect_in_r²SCAN+rVV10": {"supercell_vectors_Å": [[10.716, -3.712, 0.0], [-4.286, 2.475, -10.307], [0.0, 14.849, 0.0]], "the_16_nearest_atoms_from_the_guest_by_charge_Å": {"-1": [["Te", 0.01, 2.13, 1.65], ["Te", 1.87, -1.07, 1.64], ["Te", -1.86, -1.1, 1.64], ["Te", -1.94, 1.14, -1.57], ["Te", 0.05, -2.26, -1.58], ["Te", 1.98, 1.13, -1.56], ["Sb", -4.22, 0.02, 0.24], ["Sb", -2.08, -3.69, 0.24], ["Sb", -2.12, 3.67, 0.27], ["Sb", 4.27, 0.01, 0.27], ["Sb", 2.16, 3.69, 0.25], ["Sb", 2.17, -3.69, 0.22], ["Sb", 0.04, 2.5, -3.69], ["Sb", -2.1, -1.21, -3.74], ["Sb", 2.2, -1.23, -3.7], ["Te", -4.25, -2.44, -1.73]]}}}, "notes": {"on all the methods": ["Charges from +3 to −3 were calculated, in a supercell of 50 atoms whose images lie 11.3 Å apart. There, at one mean-value k-point, away from Γ, VASP relaxed 52 defect structures with PBEsol, and then, with r²SCAN+rVV10, the best at each charge that the defect held. A relaxation stops, often at its first step in the second functional, once it is predicted to gain under 4 meV more in the first or 8 meV in the second (16 after its first step), and that gain is counted. One that runs out of steps may have up to 50 meV left. The size correction (after Kumagai and Oba) uses a static permittivity of 32 to over 200 by axis. Across a direct gap of only 0.29 eV that permittivity may be too large, and so the correction too small. It may also be unconverged. Of the structures in PBEsol, 12 began from random distortions, at charges of +1, 0 and −1. Where PBEsol left other forms near the best there, the lowest few were relaxed in r²SCAN+rVV10 too. That stage found no clearly lower state that is counted.", "Only the nearest neighbours are listed, so longer bonds may be left out.", "Every value leaves out spin–orbit coupling, which in r²SCAN+rVV10 narrows the host's gap by 0.16 eV (59%).", "The host was relaxed with its symmetry kept. On a coarser k-mesh that both codes took, VASP's gap with the supercell's PAW files differs from our DFT code's in HSE06 by −0.080 eV (−18.4%), and in DD-RSH-CAM by −0.078 eV (−27.9%). The conduction-band bottom is set by our DFT code's gap, so depths below it from VASP's cells would change by as much against VASP's own.", "DD-RSH-CAM's share of exact exchange comes from the electronic permittivity in r²SCAN, and wasn't made self-consistent. Fitted to the screening in the random-phase approximation on r²SCAN's bands, its inverse range is 1.18 Å⁻¹.", "Spin–orbit coupling closes the host's gap in r²SCAN, or nearly does, and may invert its bands, so that gap's change may understate how far the edges move.", "The search can still miss a lower structure. In 91 settled defects of a random sample, twelve further random starting structures at each charge that they held lowered the least energy at some Fermi level by over 0.1 eV in 11, in r²SCAN's first supercell. The median of those falls was 0.4 eV (17% of the gap), and the largest 1.9 eV. Counting unstable charges too, 27 of 424 states fell by over 0.1 eV. This record's values include no such further random structures.", "To scale any error here, 0.1 eV is 23% of this crystal's gap in HSE06. The tests and other runs of ours that the methods' notes cite mostly used earlier builds of the programs."], "on r²SCAN+rVV10": ["Aligned by the mean electrostatic potential, HSE06's valence-band top lies 0.16 eV below r²SCAN+rVV10's, and its conduction-band bottom 0.02 eV above r²SCAN+rVV10's, whose gap is 0.26 eV with the supercell's settings. Unless it is said below, a deep level stays put while those edges move, so its depth changes by that edge's shift.", "With r²SCAN+rVV10, VASP also relaxed the states that are stable or nearly so in a larger supercell, of 95 atoms whose images lie 14.9 Å apart, and corrected them likewise. That changed their energies by +0.21 eV at +1, +0.14 eV at 0 and +0.04 eV at −1. In that cell they and the perfect crystal were last relaxed with four k-points in place of one, which by itself changed their energies by up to 0.20 eV, except that a state with a trapped or a widely spread carrier kept one, and takes that change from a state without it. The results include those changes, while the structures are the first cell's. Any other charge takes the change of the nearest one that was repeated. Counting from the valence-band top, the first cell alone gave (0/−1) shallow, under 0.01 eV from the valence-band top by a hydrogen-like model.", "The level (0/−1) is shallow: no deeper state of its hole was found by a search that began in PBEsol, and a hydrogen-like model with a calculated band mass of 0.13 free-electron masses binds it by under 0.01 eV.", "At a charge of −1, it has 6 Te at 2.69 to 2.76 Å, where Sb had 6 Te at 3.00 to 3.17 Å, and lies 0.3 Å off the site.", "Where Ru has a partly filled d or f shell, its levels are less sure, since r²SCAN misplaces such a shell.", "With the Fermi level at the valence-band top, the formation energy is 2.13 eV at a charge of +2 and 1.72 eV at +1. By these runs those charges are never stable, and in a larger cell the defect may not keep them.", "The chemical potentials rest on energies at 0 K in r²SCAN+rVV10, by our DFT code, of the elements, the host and any competing phases, each relaxed within its symmetry and searched for lower magnetic states in small cells. Those phases were picked from lists of known and predicted crystals by earlier calculations and learned potentials' estimates, so one may have been missed. Unmeasured cells that seem to be only the host with a little of the guest weren't counted."], "on HSE06": ["Our DFT code then relaxed the perfect cell and five of the defect's structures in HSE06, on the same lattice but without dispersion forces. The perfect cell's atoms moved by up to 0.04 Å, which gained 0.04 eV, and the defect's structures were given the same moves beforehand. The valence-band top and the gap of 0.47 eV are HSE06's by our DFT code for the crystal's own cell, whose atoms were relaxed likewise, but on a k-mesh and with its symmetry kept. That widened the gap by 0.04 eV.", "At each structure's end our DFT code searched for a lower electronic state, with the net spin free. The atoms were held in that search, so it can miss a state that is lower only once they have moved. For the states that count it found none more than 0.03 eV lower.", "With r²SCAN+rVV10, VASP also relaxed the states that are stable or nearly so in a larger supercell, of 95 atoms whose images lie 14.9 Å apart, and corrected them likewise. That changed their energies by +0.21 eV at +1, +0.14 eV at 0 and +0.04 eV at −1. In that cell they and the perfect crystal were last relaxed with four k-points in place of one, which by itself changed their energies by up to 0.20 eV, except that a state with a trapped or a widely spread carrier kept one, and takes that change from a state without it. HSE06 wasn't run in that cell, and its energies at those charges are given the same changes. Any other charge takes the change of the nearest one that was repeated.", "As the Fermi level rises through the gap, the defect's charge goes from 0 to −1. (0/−1) is shallow: no deeper state of its hole was found, and a hydrogen-like model with a calculated band mass of 0.13 free-electron masses binds it by under 0.01 eV. No positive state was found to be stable in the gap (though the crossing (+1/−1) lies only 0.13 eV inside the valence band).", "Counting from the valence-band top, the study from r²SCAN+rVV10's energies, in HSE06's gap of 0.43 eV on r²SCAN's structure, has (0/−1) shallow, under 0.01 eV from the valence-band top by a hydrogen-like model.", "At a charge of −1, it has 6 Te at 2.67 to 2.73 Å, where Sb had 6 Te at 2.99 to 3.16 Å, and lies 0.3 Å off the site.", "In HSE06 some of the charge is in a band at a charge of +2, so that state is left out.", "The defect's own relaxation in HSE06 gained 0.04 eV at +1, 0.03 eV at 0 and 0.04 eV at −1.", "Where Ru has a partly filled d or f shell, its levels are less sure, since its starting structures and spins come from semilocal functionals, and a hybrid too can misplace such a shell.", "A shallow level's depth isn't the hybrid's own, since the model takes the mass and permittivity that the study in r²SCAN used."], "on DD-RSH-CAM": ["Our DFT code then relaxed the perfect cell and five of the defect's structures in DD-RSH-CAM, on the same lattice but without dispersion forces. The perfect cell's atoms moved by up to 0.01 Å, which gained 0.00 eV, and the defect's structures were given the same moves beforehand. The valence-band top and the gap of 0.28 eV are DD-RSH-CAM's by our DFT code for the crystal's own cell, whose atoms were relaxed likewise, but on a k-mesh and with its symmetry kept. That hardly changed the gap. DD-RSH-CAM's share of exact exchange falls from 100% at short range to 3% at long range, which is the inverse of the crystal's electronic permittivity, and is half way between at 0.4 Å.", "At each structure's end our DFT code searched for a lower electronic state, with the net spin free. The atoms were held in that search, so it can miss a state that is lower only once they have moved. For the states that count it found none more than 0.03 eV lower.", "With r²SCAN+rVV10, VASP also relaxed the states that are stable or nearly so in a larger supercell, of 95 atoms whose images lie 14.9 Å apart, and corrected them likewise. That changed their energies by +0.21 eV at +1, +0.14 eV at 0 and +0.04 eV at −1. In that cell they and the perfect crystal were last relaxed with four k-points in place of one, which by itself changed their energies by up to 0.20 eV, except that a state with a trapped or a widely spread carrier kept one, and takes that change from a state without it. DD-RSH-CAM wasn't run in that cell, and its energies at those charges are given the same changes. Any other charge takes the change of the nearest one that was repeated.", "As the Fermi level rises through the gap, the defect's charge goes from 0 to −1. (0/−1) is shallow: no deeper state of its hole was found, and a hydrogen-like model with a calculated band mass of 0.13 free-electron masses binds it by under 0.01 eV. No positive state was found to be stable in the gap.", "Counting from the valence-band top, the study from r²SCAN+rVV10's energies, in HSE06's gap of 0.4 eV, has (0/−1) shallow, under 0.01 eV from the valence-band top by a hydrogen-like model.", "At a charge of −1, it has 6 Te at 2.67 to 2.74 Å, where Sb had 6 Te at 2.99 to 3.17 Å, and lies 0.3 Å off the site.", "In DD-RSH-CAM some of the charge is in a band at a charge of +2 and +1, so those are left out.", "The defect's own relaxation in DD-RSH-CAM gained 0.02 eV at 0 and 0.02 eV at −1.", "Where Ru has a partly filled d or f shell, its levels are less sure, since its starting structures and spins come from semilocal functionals, and a hybrid too can misplace such a shell.", "A shallow level's depth isn't the hybrid's own, since the model takes the mass and permittivity that the study in r²SCAN used."]}, "run_times": ["HSE06 single point, with a search for lower states, in our DFT code (50 atoms): 589 s on 8 vCPUs (Intel Xeon).", "HSE06 relaxation, with a search for lower states, in our DFT code, 6 runs (50 atoms): 446 to 4,010 s each on 8 vCPUs (Intel Xeon).", "HSE06 band edges of the host in our DFT code, 2 runs (5 atoms): 14 to 17 s each on 16 vCPUs (AMD EPYC, Intel Xeon).", "HSE06 relaxation of the host's own cell in our DFT code (5 atoms): 22 s on 8 vCPUs (Intel Xeon).", "DD-RSH-CAM single point, with a search for lower states, in our DFT code (50 atoms): 626 s on 8 vCPUs (Intel Xeon).", "DD-RSH-CAM relaxation, with a search for lower states, in our DFT code, 6 runs (50 atoms): 472 to 3,132 s each on 8 vCPUs (Intel Xeon).", "DD-RSH-CAM band edges of the host in our DFT code, 2 runs (5 atoms): 16 to 19 s each on 16 vCPUs (AMD EPYC, Intel Xeon).", "DD-RSH-CAM relaxation of the host's own cell in our DFT code (5 atoms): 43 s on 8 vCPUs (Intel Xeon).", "HSE06 single point of a reference in our DFT code, 2 runs (2 atoms): 35 to 64 s each on 8 vCPUs (AMD EPYC, Intel Xeon).", "r²SCAN+rVV10 single point, with a search for lower states, in our DFT code, 2 runs (50 atoms): 91 to 116 s each on 8 vCPUs (AMD EPYC, Intel Xeon).", "r²SCAN+rVV10 single point of a reference in our DFT code, 2 runs (2 atoms): 4 to 10 s each on 8 vCPUs (AMD EPYC)."]}